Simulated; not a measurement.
{"step": "CH3N(CH2)CH2O* → CH3N(CH2)CH2* + O*", "face": "Cu(111)", "about": "Part of a network of reactions for the thermal atomic layer deposition of Cu on itself. The slab was cut from the crystal at rev-vdW-DF2's lattice (a = 3.608 Å), and is 6.2 Å thick, with its lowest 50% of atoms held. In rev-vdW-DF2's tests of this slab with Cl, CO and an adatom, a finer k-mesh than the energies' moved an energy of adsorption by up to 0.02 eV (1.4%), a wider cell (where the site was the same) by 0.03 eV (2.2%), and more held layers by 0.04 eV (3.0%), where the percentages are of those energies' mean size.", "method": "Plane-wave PAW DFT in our DFT code. rev-vdW-DF2 made the structures and vibrations, from starts that learned potentials proposed, and r²SCAN+rVV10, optB88-vdW and RPBE are single points on those structures. optB88-vdW is close kin to rev-vdW-DF2, so their agreement shows little, and RPBE has no dispersion, so it binds large fragments too weakly. A star marks what is adsorbed. Each fragment is alone in its cell on a clean face, where a film that grows is crowded and rough. Energies are electronic, with no zero-point energy unless they say so. The slab is Cu64, with its lowest 32 atoms held, in a cell of 0.90 nm² by 22.5 Å, with a dipole correction. Its k-mesh is 2×2 shifted for structures and 4×4 shifted for energies, which are extrapolated from a Gaussian smearing of 0.2 eV. Each energy had a search for lower electronic states. rev-vdW-DF2's also tested for a magnet, and the other methods have spin only where it found one. Wavenumbers are with the slab held still, so by the reduced mass the stretch of a bond to one of its atoms is too low, by up to about half where that atom is much the lighter. Reactants and products are each at their lowest found, and apart, from runs that aren't among those timed here. Atoms count as bonded within 1.22 times the sum of their covalent radii plus 0.1 Å, and hollows of different stacking aren't told apart.", "search": "The learned potential PET-MAD began 18 scans and 40 guesses with the bonds half made, and refined the lowest, which it also tried at 24 other places. Another learned potential climbed from 32 copies of the lowest tops. DFT tried 4 of the lowest paths, and a lower one may exist. Moves between sites and conformers are taken to be faster than the step. One calculator jumped between all these structures, which is the likely cause of any warning on its trajectory's energy.", "known_errors": ["Against 15 barriers of small molecules on Ru, Rh, Ir and NiAl, derived from measurements (three are those of functionals that match molecular beams, one of them RPBE), the mean absolute error was 0.41 eV (46% of the mean size) in rev-vdW-DF2, 0.50 (55%) in r²SCAN+rVV10, 0.35 (39%) in optB88-vdW and 0.16 (18%) in RPBE. On average rev-vdW-DF2 put the 7 from the gas 0.56 eV (77%) too low, the 5 splittings on the surface 0.29 eV (31%) too low and the 3 recombinations 0.28 eV (22%) too high. In rev-vdW-DF2, 29 differences between them of over 0.2 eV (0.87 on average) were 58% off, and 86% had the right sign. So rev-vdW-DF2 missed our pass mark (0.2 eV and 25%, with differences under 50% off and 85% right in sign). RPBE met it. Trends between faces are barely tested. No measured case had a halogen, a precursor or a large ligand, or was on Mo or a silicide.", "A random 162 steps were searched again on PET-MAD alone, about three times as hard and from another seed. In rev-vdW-DF2 its top was over 0.1 eV lower (about 14% of a typical barrier) in 24, and that much higher in 11. Only 10 of the lower ones were converged saddles that lead to the products, and those were at most 0.5 eV lower.", "As a test of the program alone, VASP made r²SCAN+rVV10 single points on the same structures for 1099 steps of smaller fragments without spin. Its barriers differed from our DFT code's by a mean 0.004 eV (0.6% of their mean size), and by at most 0.03."], "outcome": "In DFT a rough band between a minimum of the reactants and one of the products showed no saddle above both, so the top is the highest minimum on it.", "top_above_the_reactants_eV": {"rev-vdW-DF2": 0.57, "r²SCAN+rVV10": 0.64, "optB88-vdW": 0.53, "RPBE": 0.48, "range": "0.16 eV, 29% of their mean size (0.11 eV without RPBE)"}, "reaction_energy_eV": {"rev-vdW-DF2": 0.57, "r²SCAN+rVV10": 0.52, "optB88-vdW": 0.57, "RPBE": 0.61, "range": "0.09 eV, 16% of their mean size (0.05 eV without RPBE)", "signs": "agree"}, "rates": {"about": "By transition-state theory, at kT/h over the highest in free energy of the top and the two sides, with no tunnelling, diffusion or count of equivalent paths. Where two fragments meet, a constant is per site, and is to be multiplied by both coverages. The adsorbate's atoms vibrate harmonically on a rigid slab, with imaginary modes and those under 50 cm⁻¹ raised to that, which understates the entropy of what is loosely bound.", "°C": [200, 300, 400], "forward": {"rev-vdW-DF2_zero_point_change_to_the_top_eV": -0.03, "rev-vdW-DF2_prefactor_over_the_top_at_300_°C_per_s": "7.9e+13", "log10_rate_constant_per_s": {"rev-vdW-DF2": [8.0, 9.0, 9.8], "r²SCAN+rVV10": [7.3, 8.6, 9.5], "optB88-vdW": [8.0, 9.0, 9.8], "RPBE": [7.6, 8.7, 9.5], "range": [0.7, 0.4, 0.3], "range_without_RPBE": [0.7, 0.4, 0.3]}}, "backward": {"rev-vdW-DF2_zero_point_change_to_the_top_eV": 0.04, "rev-vdW-DF2_prefactor_over_the_top_at_300_°C_per_s": "3.4e+13", "log10_rate_constant_per_s": {"rev-vdW-DF2": [13.0, 13.1, 13.1], "r²SCAN+rVV10": [11.8, 12.2, 12.5], "optB88-vdW": [13.0, 13.1, 13.1], "RPBE": [13.0, 13.1, 13.1], "range": [1.2, 0.9, 0.6], "range_without_RPBE": [1.2, 0.9, 0.6]}}}, "in_rev-vdW-DF2": {"apart": {"CH3N(CH2)CH2O*": "C to 1 Cu; O to 3 Cu", "CH3N(CH2)CH2*": "C to 1 Cu (×2)", "O*": "O to 3 Cu"}, "along_the_path": {"before": {"eV_against_the_top_on_the_structures_mesh": -0.44, "parting_C9–O12_Å": 1.41, "bonded": "C to 1 Cu; O to 2 Cu"}, "top": {"eV_against_the_top_on_the_structures_mesh": 0.0, "parting_C9–O12_Å": 2.4, "bonded": "C to 1 Cu; O to 3 Cu"}, "after": {"eV_against_the_top_on_the_structures_mesh": 0.0, "parting_C9–O12_Å": 2.4, "bonded": "C to 1 Cu; O to 3 Cu"}}, "at_the_top": {"bonds_to_the_slab_Å": {"C1–Cu(s)": [2.08], "O12–Cu(s)": [1.91, 1.92, 1.93]}, "own_bonds_Å": {"C1–N4": 1.44, "N4–C5": 1.46, "N4–C9": 1.31}, "bader_charge_e": -0.72, "bader_charges_e": {"C1": 0.15, "N4": -1.16, "C5": 0.31, "C9": 0.62, "O12": -0.98}, "work_function_eV": {"clean": 5.02, "with_it": 3.61}, "d_band_centre_of_the_bonded_atoms_when_clean_eV": -2.44, "largest_move_of_a_slab_atom_Å": 0.23, "wavenumbers_cm-1": "51 56 74 110 141 179 309 318 345 411 417 493 511 592 696 827 857 931 1050 1073 1097 1159 1301 1382 1401 1411 1421 1451 1576 2867 2979 2996 3049 3065 3089 3211", "structure_Å": "C1 0.00 0.00 2.29; H2 0.96 0.39 2.66; H3 -0.80 0.72 2.49; N4 -0.30 -1.24 2.96; C5 0.85 -2.09 3.28; H6 1.54 -1.54 3.94; H7 1.39 -2.33 2.34; H8 0.52 -3.01 3.75; C9 -1.51 -1.69 3.15; H10 -2.35 -1.05 2.92; H11 -1.65 -2.65 3.62; O12 -2.27 -2.88 1.21; Cu(s) 0.24 0.00 0.23; Cu(s) -3.66 -2.16 0.10; Cu(s) -2.31 -4.47 0.12; Cu(s) -0.98 -2.19 -0.01"}}, "notes": ["In optB88-vdW, RPBE the top lies below the reactants or the products, so the barrier is only the rise to the higher of those."], "run_times": ["a search for a fragment's poses with the learned potential PET-MAD (76 atoms): 698 s on 16 vCPUs (AMD EPYC).", "a search for a step's saddles with the learned potential PET-MAD (76 atoms): 859 s on 16 vCPUs (AMD EPYC).", "rev-vdW-DF2 search for a saddle and its ends in our DFT code, with the learned potential PET-MAD choosing the steps (76 atoms): 3,535 s on 16 vCPUs (Intel Xeon).", "rev-vdW-DF2 relaxation of a slab in our DFT code (64 atoms): 33 s on 16 vCPUs (AMD EPYC).", "rev-vdW-DF2 single point on a slab in our DFT code, with a search for lower electronic states, 3 runs (64 to 76 atoms): 61 to 731 s each on 16 vCPUs (AMD EPYC, Intel Xeon).", "r²SCAN+rVV10 single point on a slab in our DFT code, with a search for lower electronic states, 2 runs (64 to 76 atoms): 156 to 502 s each on 16 vCPUs (AMD EPYC, Intel Xeon).", "optB88-vdW single point on a slab in our DFT code, with a search for lower electronic states, 2 runs (64 to 76 atoms): 51 to 73 s each on 16 vCPUs (AMD EPYC).", "RPBE single point on a slab in our DFT code, with a search for lower electronic states, 2 runs (64 to 76 atoms): 42 to 60 s each on 16 vCPUs (AMD EPYC).", "searches for saddles and their ends with a learned potential, and not DFT (76 atoms): 13 s on one shared H100.", "rev-vdW-DF2 force constants of an adsorbate by finite differences in our DFT code, 2 runs (76 atoms): 458 to 957 s each on 16 vCPUs (Intel Xeon)."]}